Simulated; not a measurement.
{"formula": "Si2CN4", "space_group": "Aea2", "property": "a dopant's or impurity's charge states, levels and formation energy", "of": {"defect": "interstitial Cu"}, "series": ["Guests between the atoms in Si2CN4 (Aea2)", "Cu between the atoms in different crystals"], "results": {"r²SCAN": {"method": {"name": "r²SCAN supercell at one k-point, searched from several starting structures in PBEsol, corrected for its size, and set against HSE06's band edges, with the energies of the states that are stable or nearly so from a larger supercell of 168 atoms", "program": "VASP 6.6.1 for the supercells and the alignment of the band edges, and our DFT code for the host's permittivities, gap in HSE06 and competing phases, with our own scripts for the search, the relaxations and the size correction", "known_error": "As it's run here, against 10 measured levels of interstitials (all in Si or Ge), this method was 0.08 eV off on average, or 7% of the gap (18% at worst), where guessing mid-gap is 27% off. Any that it didn't find in the gap (2) count as at its edge. That passed our mark. The tests of the method as it's run here weren't blind: the calculation, and our rules for which values count, were refined after results on those cases had been seen, though nothing was fitted to them. Formation energies were checked only for 8 interstitial 3d metals in Si, and were 0.43 eV (16%) from measured ones on average, and mostly too low.", "formation_energies": "They are VASP's, all raised by 0.03 eV, which is our DFT code's difference from it on single points at a charge of +1, each with its own elements. That is because VASP's PAW files here are lighter."}, "values": {"host_band_gap_in_HSE06_eV": 5.77, "stable_charges": [2, 1, -1, -2, -3], "further_charges_may_be_stable": true, "transition_levels": [{"charges": "+2/+1", "above_valence_band_eV": 0.5, "below_conduction_band_eV": 5.27}, {"charges": "+1/-1", "above_valence_band_eV": 3.63, "below_conduction_band_eV": 2.14}, {"charges": "-1/-2", "above_valence_band_eV": 4.73, "below_conduction_band_eV": 1.05}, {"charges": "-2/-3", "above_valence_band_eV": 4.83, "below_conduction_band_eV": 0.94}], "formation_energy_with_fermi_level_at_valence_band_top_eV": {"+2": -1.16, "+1": -0.65, "0": 3.25, "-1": 6.61, "-2": 11.34, "-3": 16.16, "-4": 22.56}, "formation_energy_with_fermi_level_in_mid_gap_eV": 2.23, "growth_for_these_energies": {"favours_the_defect": "most", "chemical_potentials_from_elements_at_0_K_eV": {"Cu": 0.0}, "in_equilibrium_with": ["elemental Cu"]}, "unpaired_electrons": {"+2": 1, "+1": 0, "-1": 0, "-2": 1, "-3": 0}, "capture_of_a_carrier": {"charge_before": -1, "captures": "hole", "zero_phonon_line_eV": 3.36, "relaxation_energy_eV": 1.01, "mean_phonon_energy_meV": null, "huang_rhys_factor": null, "classical_barrier_to_nonradiative_capture_eV": null, "emission_peak_if_radiative_eV": 2.35, "emission_width_at_300_K_eV": 0.79}}, "bader_charges": {"method": "Bader's partition of r²SCAN's density in our DFT code, on VASP's structures and spins, in units of e. They are usually much smaller than formal charges.", "by_the_cell's_charge": {"+2": {"guest": 1.03, "nearest_neighbours": [{"element": "N", "count": 4, "mean_charge": -1.84, "in_the_perfect_crystal": -1.96}]}, "+1": {"guest": 0.71, "nearest_neighbours": [{"element": "N", "count": 4, "mean_charge": -1.91, "in_the_perfect_crystal": -1.96}]}, "−1": {"guest": 0.63, "nearest_neighbours": [{"element": "C", "count": 2, "mean_charge": 1.22, "in_the_perfect_crystal": 1.94}, {"element": "N", "count": 2, "mean_charge": -1.78, "in_the_perfect_crystal": -1.81}]}, "−2": {"guest": 0.54, "nearest_neighbours": [{"element": "C", "count": 1, "mean_charge": 1.18, "in_the_perfect_crystal": 1.94}, {"element": "N", "count": 1, "mean_charge": -1.73, "in_the_perfect_crystal": -1.81}]}, "−3": {"guest": 0.37, "nearest_neighbours": [{"element": "C", "count": 1, "mean_charge": 0.92, "in_the_perfect_crystal": 1.94}, {"element": "N", "count": 1, "mean_charge": -1.75, "in_the_perfect_crystal": -1.81}]}}}, "second_code": {"method": "Our DFT code repeated the stable states in r²SCAN as single points on VASP's structures and spins, with its own PAW files and its own energies of the elements. It then searched each for a lower electronic state, with the spin free and the atoms held. The structures, the band edges, any change in a larger supercell and any hydrogen-like estimate are taken from the first calculation, so those aren't checked.", "levels_above_valence_band": {"(+2/+1)": {"VASP_eV": 0.5, "dft_eV": 0.57, "difference_as_percent_of_the_gap": 1.2}, "(+1/−1)": {"VASP_eV": 3.63, "dft_eV": 3.62, "difference_as_percent_of_the_gap": -0.2}, "(−1/−2)": {"VASP_eV": 4.73, "dft_eV": 4.82, "difference_as_percent_of_the_gap": 1.6}, "(−2/−3)": {"VASP_eV": 4.83, "dft_eV": 4.82, "difference_as_percent_of_the_gap": -0.2}}, "formation_energy_from_the_elements_in_mid_gap": {"VASP_eV": 2.2, "dft_eV": 2.23, "difference_as_percent": 1.4}, "search_by_charge": {"+2": "It found no state more than 0.05 eV lower.", "+1": "It found no state more than 0.05 eV lower.", "−1": "It found no state more than 0.05 eV lower.", "−2": "It found no state more than 0.05 eV lower.", "−3": "It found no state more than 0.05 eV lower."}}, "g0w0": {"method": "Our DFT code ran G₀W₀ from r²SCAN, without spin–orbit coupling, on the host's own cell, with a k-mesh of 3×3×3, and on the defect's closed shells, with the supercell's 84 sites and one k-point. A closed shell's quasiparticle gives the level with the atoms held, and our own code corrects that for the cell's size, taking its charge as a point. VASP's energy of the relaxation that follows is added where an electron leaves, and subtracted where one arrives. A level that takes several electrons at once is the mean of its steps. These levels weren't converged in the cell's size or checked against measurements, and a d or f level can depend strongly on the functional from which G₀W₀ starts.", "host's_gap_eV": 7.07, "levels": {"(+2/+1)": {"r²SCAN's_level_as_percent_of_HSE06's_gap": 9, "G₀W₀'s_level_above_its_valence_band_eV": 1.09, "as_percent_of_its_gap": 15, "steps": [{"from_charge": 1, "to_charge": 2, "G₀W₀'s_level_with_the_atoms_held_eV": 0.59, "r²SCAN's_relaxation_energy_eV": 0.48, "change_in_a_larger_supercell_eV": 0.02}]}, "(+1/−1)": {"r²SCAN's_level_as_percent_of_HSE06's_gap": 63, "G₀W₀'s_level_above_its_valence_band_eV": 4.42, "as_percent_of_its_gap": 63, "steps": [{"from_charge": 1, "to_charge": 0, "G₀W₀'s_level_with_the_atoms_held_eV": 6.25, "r²SCAN's_relaxation_energy_eV": 1.47, "change_in_a_larger_supercell_eV": 0.02}, {"from_charge": -1, "to_charge": 0, "G₀W₀'s_level_with_the_atoms_held_eV": 3.05, "r²SCAN's_relaxation_energy_eV": 1.01, "change_in_a_larger_supercell_eV": -0.02}]}, "(−1/−2)": {"r²SCAN's_level_as_percent_of_HSE06's_gap": 82, "G₀W₀'s_level_above_its_valence_band_eV": 5.64, "as_percent_of_its_gap": 80, "steps": [{"from_charge": -1, "to_charge": -2, "G₀W₀'s_level_with_the_atoms_held_eV": 7.31, "r²SCAN's_relaxation_energy_eV": 1.61, "change_in_a_larger_supercell_eV": -0.06}]}, "(−2/−3)": {"r²SCAN's_level_as_percent_of_HSE06's_gap": 84, "G₀W₀'s_level_above_its_valence_band_eV": 5.5, "as_percent_of_its_gap": 78, "steps": [{"from_charge": -3, "to_charge": -2, "G₀W₀'s_level_with_the_atoms_held_eV": 4.73, "r²SCAN's_relaxation_energy_eV": 0.82, "change_in_a_larger_supercell_eV": -0.05}]}}}}, "HSE06": {"method": {"name": "HSE06 supercell at one k-point, with the atoms relaxed from where r²SCAN left them after a search in PBEsol, and also from where the other hybrid did, and corrected for its size, with r²SCAN's changes of energy in a larger supercell of 168 atoms", "program": "Our DFT code, after the semilocal runs in VASP 6.6.1, with our own scripts for the search, the relaxations and the size correction", "known_error": "As it's run here, against 9 measured levels of interstitials (all in Si or Ge), this method was 0.13 eV off on average, or 12% of the gap (28% at worst), where guessing mid-gap is 26% off. Any that it didn't find in the gap (2) count as at its edge. That missed our pass mark, since it lacked over a fifth of the levels. It gave no value for 1 more. The tests of the method as it's run here weren't blind: the calculation, and our rules for which values count, were refined after results on those cases had been seen, though nothing was fitted to them."}, "values": {"host_band_gap_eV": 5.78, "stable_charges": [2, 1, -1, -2, -3], "further_charges_may_be_stable": true, "transition_levels": [{"charges": "+2/+1", "above_valence_band_eV": 0.4, "below_conduction_band_eV": 5.38}, {"charges": "+1/-1", "above_valence_band_eV": 3.82, "below_conduction_band_eV": 1.96}, {"charges": "-1/-2", "above_valence_band_eV": 4.52, "below_conduction_band_eV": 1.26}, {"charges": "-2/-3", "above_valence_band_eV": 4.85, "below_conduction_band_eV": 0.94}]}}, "DD-RSH-CAM": {"method": {"name": "DD-RSH-CAM supercell at one k-point, with the atoms relaxed from where r²SCAN left them after a search in PBEsol, and corrected for its size, with r²SCAN's changes of energy in a larger supercell of 168 atoms", "program": "Our DFT code, after the semilocal runs in VASP 6.6.1, with our own scripts for the search, the relaxations and the size correction", "known_error": "As it's run here, against 9 measured levels of interstitials (all in Si or Ge), this method was 0.23 eV off on average, or 20% of the gap (54% at worst), and mostly too high, where guessing mid-gap is 26% off. Any that it didn't find in the gap (2) count as at its edge. That missed our pass mark, since it lacked over a fifth of the levels. It gave no value for 1 more. The tests of the method as it's run here weren't blind: the calculation, and our rules for which values count, were refined after results on those cases had been seen, though nothing was fitted to them."}, "values": {"host_band_gap_eV": 7.46, "stable_charges": null, "transition_levels": [{"charges": "+2/+1", "above_valence_band_eV": 2.02, "below_conduction_band_eV": 5.44}, {"charges": "+1/0", "above_valence_band_eV": 5.21, "below_conduction_band_eV": 2.24}, {"charges": "0/-1", "above_valence_band_eV": 5.26, "below_conduction_band_eV": 2.2}, {"charges": "-1/-2", "above_valence_band_eV": 5.28, "below_conduction_band_eV": 2.18}, {"charges": "-2/-3", "above_valence_band_eV": 6.01, "below_conduction_band_eV": 1.45}, {"charges": "-3/-5", "above_valence_band_eV": null, "below_conduction_band_eV": null}], "capture_of_a_carrier": {"charge_before": 0, "captures": "hole", "zero_phonon_line_eV": 5.21, "relaxation_energy_eV": 2.47, "mean_phonon_energy_meV": 92, "huang_rhys_factor": null, "classical_barrier_to_nonradiative_capture_eV": 0.76, "emission_peak_if_radiative_eV": 2.75, "emission_width_at_300_K_eV": 1.15}}}}, "agreement": "The functionals r²SCAN and HSE06 agree that this defect can turn positive (a donor level) or negative (an acceptor level), and that it is stable at a charge of +2, +1, −1, −2 and −3. A level counts here however deep it is, and needn't dope the crystal. Further charges may be stable in each. The defect has no settled list of charges in DD-RSH-CAM. Of the levels that can be compared, (+2/+1) differs most: r²SCAN, HSE06 and DD-RSH-CAM put it 9%, 7% and 27% of the way up their gaps, and differ by 20% of the gap. Levels that aren't settled in DD-RSH-CAM are left out of this comparison, and may differ more. These results aren't independent: the hybrids start from r²SCAN's structures and spins, or from each other's, and try no other charge, and r²SCAN takes HSE06's band edges.", "formation_energy_from_the_elements_in_mid_gap": {"about": "The guest comes from its element at 0 K, and any atom that it replaces returns to its own, so no compound limits their chemical potentials. The Fermi level is in the middle of HSE06's gap, and each method has its own lowest charge there. The elements have r²SCAN's structures and magnetic orders in each method, but for weak moments and moves worth under 0.05 eV, and any change that r²SCAN found in a larger supercell is added in each. Unless it's noted otherwise, the r²SCAN and rev-vdW-DF2 values are VASP's, shifted by our DFT code's difference from it on single points in r²SCAN. The HSE06 value comes from the same code and supercells as its levels, with no dispersion forces. The rev-vdW-DF2 value comes from single points in VASP on r²SCAN's structures and spins, at each charge within 0.5 eV of the lowest in r²SCAN. HSE06's and rev-vdW-DF2's formation energies haven't been checked against measurements.", "r²SCAN": {"program": "VASP, shifted towards our DFT code", "charge": 1, "energy_eV": 2.23}, "HSE06": {"program": "our DFT code", "charge": 1, "energy_eV": 2.01, "by_charge_with_fermi_level_at_valence_band_top_eV": {"+2": -1.28, "+1": -0.88, "−1": 6.77, "−2": 11.28, "−3": 16.13}}, "rev-vdW-DF2": {"program": "VASP, shifted towards our DFT code", "charge": 1, "energy_eV": 2.11}, "agreement": {"on_the_sign": "they agree", "spread_eV": 0.22, "spread_as_percent_of_the_mean_size": 10}}, "explaining_quantities": {"about": "These are for the first supercell, and the charges that came out stable, except those whose energy is only an estimate. Each functional relaxes from the last one's structure, and stops once it's predicted to gain under 8 meV more (16 in r²SCAN, after its first step), so distances may be a few hundredths of an Å off its own minimum, or still the last one's. One k-point can split bonds that should be equal, by as much as 6% for a soft centre in a narrow gap, and so a splitting of that size doesn't show a real distortion. A guest's move off its site may be false too. Orbitals are Kohn–Sham ones at the supercell's one k-point, which misses the band edges, and count from that functional's own valence-band top with no correction for the cell's charge, so they aren't transition levels. The nearest atoms needn't all be bonded.", "host_band_edges_on_r²SCAN's_structure_with_the_mean_potentials_aligned": {"r²SCAN": {"valence_band_top_eV": 0.0, "conduction_band_bottom_eV": 4.94}, "HSE06": {"valence_band_top_eV": -0.61, "conduction_band_bottom_eV": 5.17}}, "host_static_permittivity_in_r²SCAN_principal_values": [5.0, 5.1, 8.9], "r²SCAN": {"moments_and_shares": "within VASP's atomic spheres", "by_charge": {"+2": {"nearest_atoms_Å": {"N": [2.04, 2.05, 2.06, 2.11]}, "largest_move_of_a_host_atom_Å": 0.52, "the_cell's_moment_μB": 1, "moment_on_the_guest_μB": 0.51, "highest_filled_orbital": {"eV": -0.09, "percent_on_the_guest": 1}, "lowest_empty_orbital": {"eV": 0.26, "percent_on_the_guest": 61}}, "+1": {"nearest_atoms_Å": {"N": [2.07, 2.12, 2.21, 2.24]}, "largest_move_of_a_host_atom_Å": 0.42, "the_cell's_moment_μB": 0, "highest_filled_orbital": {"eV": 1.16, "percent_on_the_guest": 83}, "lowest_empty_orbital": {"eV": 4.68, "percent_on_the_guest": 19}}, "-1": {"nearest_atoms_Å": {"C": [1.81, 1.82], "N": [1.94, 2.04]}, "largest_move_of_a_host_atom_Å": 0.54, "the_cell's_moment_μB": 0, "highest_filled_orbital": {"eV": 2.19, "percent_on_the_guest": 20}, "lowest_empty_orbital": {"eV": 4.82, "percent_on_the_guest": 27}}, "-2": {"nearest_atoms_Å": {"C": [1.9], "N": [1.92, 2.53, 2.65]}, "largest_move_of_a_host_atom_Å": 1.12, "the_cell's_moment_μB": 1, "moment_on_the_guest_μB": 0.18, "highest_filled_orbital": {"eV": 2.29, "percent_on_the_guest": 38}, "lowest_empty_orbital": {"eV": 3.2, "percent_on_the_guest": 33}}, "-3": {"nearest_atoms_Å": {"C": [1.87, 2.69], "N": [1.92, 2.75]}, "largest_move_of_a_host_atom_Å": 1.21, "the_cell's_moment_μB": 0, "highest_filled_orbital": {"eV": 2.87, "percent_on_the_guest": 36}, "lowest_empty_orbital": {"eV": 4.31, "percent_on_the_guest": 3}}}}, "HSE06": {"moments_and_shares": "Hirshfeld's and Voronoi's, in our DFT code", "by_charge": {"+2": {"nearest_atoms_Å": {"N": [2.02, 2.03, 2.05, 2.08]}, "largest_move_of_a_host_atom_Å": 0.54, "the_cell's_moment_μB": 1, "moment_on_the_guest_μB": 0.66, "highest_filled_orbital": {"eV": -0.1, "percent_on_the_guest": 0}, "lowest_empty_orbital": {"eV": 1.66, "percent_on_the_guest": 61}}, "+1": {"nearest_atoms_Å": {"N": [2.09, 2.15, 2.23, 2.23]}, "largest_move_of_a_host_atom_Å": 0.39, "the_cell's_moment_μB": 0, "highest_filled_orbital": {"eV": 0.64, "percent_on_the_guest": 62}, "lowest_empty_orbital": {"eV": 5.61, "percent_on_the_guest": 10}}, "-1": {"nearest_atoms_Å": {"C": [1.81, 1.82], "N": [1.93, 2.02]}, "largest_move_of_a_host_atom_Å": 0.51, "the_cell's_moment_μB": 0, "highest_filled_orbital": {"eV": 2.43, "percent_on_the_guest": 14}, "lowest_empty_orbital": {"eV": 5.74, "percent_on_the_guest": 12}}, "-2": {"nearest_atoms_Å": {"C": [1.91], "N": [1.91, 2.53, 2.62]}, "largest_move_of_a_host_atom_Å": 1.11, "the_cell's_moment_μB": 1, "moment_on_the_guest_μB": 0.21, "highest_filled_orbital": {"eV": 2.4, "percent_on_the_guest": 26}, "lowest_empty_orbital": {"eV": 4.25, "percent_on_the_guest": 24}}, "-3": {"nearest_atoms_Å": {"C": [1.88, 2.67], "N": [1.91, 2.73]}, "largest_move_of_a_host_atom_Å": 1.19, "the_cell's_moment_μB": 0, "highest_filled_orbital": {"eV": 3.0, "percent_on_the_guest": 26}, "lowest_empty_orbital": {"eV": 5.29, "percent_on_the_guest": 3}}}}, "DD-RSH-CAM": {"moments_and_shares": "Hirshfeld's and Voronoi's, in our DFT code", "by_charge": {"+2": {"is_settled": false, "nearest_atoms_Å": {"N": [2.04, 2.05, 2.08, 2.11]}, "largest_move_of_a_host_atom_Å": 0.51, "the_cell's_moment_μB": 1, "moment_on_the_guest_μB": 0.87, "highest_filled_orbital": {"eV": -0.12, "percent_on_the_guest": 0}, "lowest_empty_orbital": {"eV": 5.74, "percent_on_the_guest": 64}}, "+1": {"is_settled": false, "nearest_atoms_Å": {"N": [2.18, 2.21, 2.23, 2.35], "C": [2.63]}, "largest_move_of_a_host_atom_Å": 0.27, "the_cell's_moment_μB": 0, "highest_filled_orbital": {"eV": -0.11, "percent_on_the_guest": 3}, "lowest_empty_orbital": {"eV": 7.26, "percent_on_the_guest": 14}}, "0": {"is_settled": false, "nearest_atoms_Å": {"C": [2.11, 2.6], "N": [2.25, 2.48, 2.5, 2.52]}, "largest_move_of_a_host_atom_Å": 0.37, "the_cell's_moment_μB": 1, "moment_on_the_guest_μB": 0.19, "highest_filled_orbital": {"eV": 2.73, "percent_on_the_guest": 20}, "lowest_empty_orbital": {"eV": 6.12, "percent_on_the_guest": 24}}, "-1": {"is_settled": false, "nearest_atoms_Å": {"C": [1.81, 1.82], "N": [1.94, 2.02]}, "largest_move_of_a_host_atom_Å": 0.47, "the_cell's_moment_μB": 0, "highest_filled_orbital": {"eV": 2.88, "percent_on_the_guest": 14}, "lowest_empty_orbital": {"eV": 7.39, "percent_on_the_guest": 12}}, "-2": {"is_settled": false, "nearest_atoms_Å": {"N": [1.93, 2.56, 2.57], "C": [1.96]}, "largest_move_of_a_host_atom_Å": 1.1, "the_cell's_moment_μB": 1, "moment_on_the_guest_μB": 0.18, "highest_filled_orbital": {"eV": 2.62, "percent_on_the_guest": 24}, "lowest_empty_orbital": {"eV": 6.15, "percent_on_the_guest": 22}}, "-3": {"is_settled": false, "nearest_atoms_Å": {"C": [1.9, 2.63], "N": [1.93, 2.65]}, "largest_move_of_a_host_atom_Å": 1.16, "the_cell's_moment_μB": 0, "highest_filled_orbital": {"eV": 3.34, "percent_on_the_guest": 24}, "lowest_empty_orbital": {"eV": 6.97, "percent_on_the_guest": 3}}, "-5": {"is_settled": false, "nearest_atoms_Å": {"N": [2.19, 2.63], "Si": [2.53], "C": [2.85]}, "largest_move_of_a_host_atom_Å": 1.97, "the_cell's_moment_μB": 0, "highest_filled_orbital": {"eV": 1.91, "percent_on_the_guest": 24}, "lowest_empty_orbital": {"eV": 6.74, "percent_on_the_guest": 2}}}}}, "structure": {"host": {"relaxed_in": "r²SCAN", "relaxed_by": "our DFT code", "cell": {"a": 5.467, "b": 13.926, "c": 4.85}, "sites": [["Si", "8b", 0.097, 0.2023, 0], ["C", "4a", 0, 0, 0.0491], ["N", "8b", 0.0282, 0.0856, 0.0553], ["N", "8b", 0.1257, 0.228, 0.6543]], "starting_structure": "a calculated one from the Materials Project"}, "defect_in_r²SCAN": {"supercell_vectors_Å": [[10.935, 0.0, 0.0], [5.467, -6.963, -7.274], [5.467, 6.963, -7.274]], "the_16_nearest_atoms_from_the_guest_by_charge_Å": {"+2": [["N", -2.02, 0.25, -0.03], ["N", 0.47, 0.22, -1.99], ["N", 0.45, 0.27, 1.99], ["N", 1.14, -1.71, 0.46], ["C", -2.2, 1.48, -0.04], ["C", 0.38, 1.42, -2.32], ["C", 0.38, 1.47, 2.31], ["Si", 1.01, -1.37, 2.19], ["Si", -0.06, -2.82, -0.25], ["N", -1.54, -2.35, 0.52], ["N", 2.92, 0.33, 0.06], ["Si", 2.72, -1.31, -0.25], ["Si", -2.74, -1.35, -0.25], ["N", -0.19, -2.41, -1.92], ["Si", 1.0, -1.37, -2.61], ["N", -2.24, 2.67, 0.01]], "+1": [["N", -0.49, 0.15, -2.01], ["N", 2.12, 0.13, 0.1], ["N", -0.51, 0.21, 2.14], ["N", -1.11, -1.86, 0.57], ["C", 2.26, 1.35, 0.07], ["C", -0.39, 1.34, -2.31], ["Si", -0.96, -1.45, 2.25], ["C", -0.41, 1.39, 2.46], ["N", -2.89, 0.21, 0.12], ["Si", 0.1, -2.9, -0.16], ["Si", -2.65, -1.44, -0.17], ["N", 1.61, -2.5, 0.6], ["Si", -0.96, -1.46, -2.54], ["N", 0.24, -2.5, -1.83], ["Si", 2.78, -1.46, -0.15], ["N", 2.32, 2.55, 0.09]], "-1": [["C", 1.16, 0.8, 1.13], ["C", -1.27, 0.77, -1.06], ["N", -1.52, -0.52, -1.08], ["N", 1.4, -0.47, 1.41], ["N", 1.46, 1.94, 1.63], ["Si", 1.77, -2.07, 1.08], ["N", -1.7, 1.88, -1.48], ["Si", -1.98, -2.1, -1.37], ["N", 1.94, -2.49, -0.61], ["N", -0.79, -3.16, -0.63], ["N", 0.56, -3.1, 1.8], ["Si", 0.8, 3.43, 1.11], ["Si", -0.94, -3.48, 1.05], ["N", -2.16, -2.5, 1.81], ["N", 0.56, 3.71, -0.61], ["Si", 0.74, -3.49, -1.36]], "-2": [["C", 1.36, -0.46, 1.25], ["N", -1.43, 0.53, -1.17], ["N", 1.84, 0.69, 1.6], ["N", -1.48, -1.76, -1.31], ["C", -1.96, -0.62, -1.67], ["N", 1.56, -1.68, 1.65], ["Si", -1.7, 2.2, -1.26], ["N", -0.45, 3.14, -0.43], ["Si", 2.11, 2.31, 1.27], ["Si", -0.73, -3.23, -1.24], ["N", 2.29, 2.72, -0.42], ["Si", 1.07, -3.23, 1.25], ["N", 0.85, -3.56, -0.46], ["C", 1.61, -0.51, -3.37], ["N", -1.8, 2.65, 2.01], ["N", 1.76, 0.68, -3.3]], "-3": [["C", 1.35, -0.39, 1.24], ["N", -1.43, 0.51, -1.17], ["C", -2.0, -0.62, -1.68], ["N", 2.03, 0.65, 1.73], ["N", -1.58, -1.8, -1.36], ["N", 1.62, -1.62, 1.73], ["Si", -1.67, 2.19, -1.23], ["N", -0.42, 3.15, -0.4], ["Si", 2.15, 2.25, 1.34], ["Si", -0.71, -3.19, -1.2], ["Si", 1.11, -3.13, 1.3], ["N", 2.33, 2.73, -0.37], ["N", 0.87, -3.52, -0.42], ["C", 1.64, -0.49, -3.33], ["N", 1.79, 0.71, -3.28], ["N", -1.77, 2.67, 2.06]]}}}, "notes": {"on all the methods": ["Charges from +3 to −5 were calculated, in a supercell of 84 atoms whose images lie 10.9 Å apart. There, at one mean-value k-point, away from Γ, VASP relaxed 158 defect structures with PBEsol, and then, with r²SCAN, the best at each charge that the defect held. A relaxation stops, often at its first step in the second functional, once it is predicted to gain under 4 meV more in the first or 8 meV in the second (16 after its first step), and that gain is counted. One that runs out of steps may have up to 50 meV left. The size correction (after Kumagai and Oba) uses a static permittivity of 5.0 to 8.9 by axis. Of the structures in PBEsol, 76 began from random places, at charges of +2, +1, 0, −1, −2, −3 and −5, and five of these came to no usable end. Where PBEsol left other forms near the best there, the lowest few were relaxed in r²SCAN too. Last, 14 in PBEsol began from the best structure of a nearby charge. That stage, with its finds carried to nearby charges, lowered the first supercell's own state by 0.05 eV at 0, 0.41 eV at −3 and 0.44 eV at −4. Since the first supercell's size can decide between close structures, four more of them, at charges of +2, +1, −2 and −3, were relaxed in r²SCAN in a larger one too. So were three that came of relaxing a winner's structure at a nearby charge in the first supercell, at charges of −1, −2 and −4. For the charge −2 such a structure lies 0.33 eV (6% of HSE06's gap) below the earlier choice there, and 0.32 eV below it in the first supercell. It began from a structure that had won at −3, and takes the earlier one's place in both cells. For the charge −3 such a structure lies 0.30 eV (5% of HSE06's gap) below the earlier choice there, and 0.06 eV below it in the first supercell. It takes that one's place in both cells. For the charge −4 such a structure lies 0.18 eV (3% of HSE06's gap) below the earlier choice there, and 0.03 eV below it in the first supercell. It began from a structure that had won at −3, and takes the earlier one's place in both cells. A structure that was replaced didn't go on to the hybrids, in which it could be the lower.", "Only its likeliest places and some random ones were calculated, so a lower one may have been missed.", "A guest that takes a host atom's site, and leaves that atom between the others, can count as this defect too, but the search often misses such forms. The values aren't compared with those of the two as separate defects, which may cost less.", "Only the nearest neighbours are listed, so longer bonds may be left out.", "Every value leaves out spin–orbit coupling, which in r²SCAN hardly changes the host's gap.", "The host was relaxed with its symmetry kept. On a coarser k-mesh that both codes took, VASP's gap with the supercell's PAW files differs from our DFT code's in HSE06 by +0.001 eV (+0.0%), and in DD-RSH-CAM by +0.026 eV (+0.4%).", "DD-RSH-CAM's share of exact exchange comes from the electronic permittivity in r²SCAN, and wasn't made self-consistent. Fitted to the screening in the random-phase approximation on r²SCAN's bands, its inverse range is 1.31 Å⁻¹.", "The search can still miss a lower structure. In 91 settled defects of a random sample, twelve further random starting structures at each charge that they held lowered the least energy at some Fermi level by over 0.1 eV in 11, in r²SCAN's first supercell. The median of those falls was 0.4 eV (17% of the gap), and the largest 1.9 eV. Counting unstable charges too, 27 of 424 states fell by over 0.1 eV. This record's values include no such further random structures.", "At a charge of 0, −3 and −4, the stage with random starts replaced the search's earlier state, for a gain of under 0.5 eV. That earlier state may not have gone on to any larger supercell or hybrid, where it could be the lower. ", "To scale any error here, 0.1 eV is 1.7% of this crystal's gap in HSE06. The tests and other runs of ours that the methods' notes cite mostly used earlier builds of the programs."], "on r²SCAN": ["Aligned by the mean electrostatic potential, HSE06's valence-band top lies 0.61 eV below r²SCAN's, and its conduction-band bottom 0.23 eV above r²SCAN's, whose gap is 4.94 eV with the supercell's settings. Unless it is said below, a deep level stays put while those edges move, so its depth changes by that edge's shift.", "With r²SCAN, VASP also relaxed the states that are stable or nearly so in a larger supercell, of 168 atoms whose images lie 13.9 Å apart, and corrected them likewise. That changed their energies by −0.03 eV at +2, −0.01 eV at +1, +0.01 eV at 0, −0.01 eV at −1, −0.07 eV at −2, −0.12 eV at −3 and −0.15 eV at −4. The results include those changes, while the structures and the relaxation that follows a capture are the first cell's. Any other charge takes the change of the nearest one that was repeated, or of that one's earlier structure where the larger cell chose another. Counting from the valence-band top, and with the structures that the larger cell chose, the first cell alone gave (+2/+1) at 0.48 eV; (+1/−1) at 3.63 eV; (−1/−2) at 4.78 eV; (−2/−3) at 4.88 eV.", "The level (+1/−1) takes more than one electron at once (negative U), and there the charge 0 lies 0.27 eV higher.", "At a charge of +1, it has 4 N at 2.07 to 2.24 Å. At a charge of +2, with one unpaired electron and 54% of the atoms' spin on one Cu, it has 4 N at 2.04 to 2.11 Å. At a charge of −1, it has 2 C at 1.81 Å and 2 N at 1.94 to 2.04 Å. At a charge of −2, with one unpaired electron and 90% of the atoms' spin on two N, one Cu and one C, it has 1 C at 1.90 Å and 1 N at 1.92 Å, and 2 C atoms have moved 0.9 to 1.1 Å off their sites. At a charge of −3, it has 1 C at 1.87 Å and 1 N at 1.92 Å, and one C atom has moved 1.2 Å away from it.", "At a charge of −1 the defect can capture a hole from the valence-band top, which frees 3.36 eV. The atoms then rearrange, by 13.7 amu^½ Å in mass-weighted distance, and give 1.01 eV to phonons, so the emission peaks at 2.35 eV. Of that relaxation, 0.26 eV is the correction for the cell's size, mostly for the ions' polarisation beyond it. The motion and its forces are only those within the cell. An atom moves by 1.5 Å or more, even to the nearest copy of the final structure. Any error in HSE06's gap passes into these energies. This capture is at the level (0/−1), 3.36 eV above the valence-band top and 2.41 eV below the conduction-band bottom. That isn't among the levels above, since the state at a charge of 0 misses being stable by 0.27 eV where it comes nearest. In that state, with one unpaired electron and 90% of the atoms' spin on one Cu, two N and one C, it has 1 C at 2.00 Å and 1 N at 2.13 Å. One pair of parabolas doesn't describe so long a move, so the phonons' energy, the Huang–Rhys factor and the barrier can't be trusted. This isn't the light of a transition within Cu's own d or f shells, which wasn't calculated. The hole is taken from its band's edge, though by this method it first traps itself in this crystal, by 0.30 eV, which would lower the zero-phonon line by as much. In our tests of an earlier version of this method in GaN, emission peaks were 0.15 to 0.9 eV too low, or 4 to 26% of its gap.", "Where Cu has a partly filled d or f shell, its levels are less sure, since r²SCAN misplaces such a shell. At a charge of −5 the search's last stage found a form 0.4 eV lower in PBEsol. It isn't counted, since it moved atoms too far out for this cell, may have distorted the crystal as a whole, or didn't settle in r²SCAN, so such a state isn't ruled out, and the energy and levels at that charge may be off by as much.", "These numbers aren't settled, and are only for information. With the Fermi level at the valence-band top, the formation energy came out at 28.90 eV at a charge of −5.", "With the Fermi level at the valence-band top, the formation energy is 0.68 eV at a charge of +3. By these runs that charge is never stable, and in a larger cell the defect may not keep it.", "With the Fermi level less than 0.65 eV above the valence-band top, or less than 0.38 eV below the conduction-band bottom, its energy is below zero, so it would form until it had pushed the Fermi level back.", "The size correction reaches 3.9 eV in the first supercell, so the energy at a charge of −3 and −4 is less sure. The level (+2/+1) lies inside r²SCAN's own valence band, and would leave the gap if it moved with that edge to HSE06's. By this method, the last electron at a charge of −2 and −3 is bound hardly more deeply, if at all, than one that traps itself in the perfect crystal, which gains 1.38 eV with its self-interaction avoided. So it may belong or pass to the host, and those charges may not be stable. The charge −2 is stable by only 0.05 eV, which is within this method's error, so it may not be stable at all. HSE06 often makes so wide a gap too narrow, by a few tenths of an eV or, in the widest, by over 2 eV, so levels may lie further from one edge or both than is given, and one just inside the true gap may be missed. The edges' error also passes into the formation energies of charged states, and of those with a shallow or localised carrier.", "The search was cut short on the side of more negative charges, so one that isn't counted may be stable near the conduction band.", "The chemical potentials rest on energies at 0 K in r²SCAN, by our DFT code, of the elements, the host and any competing phases, each relaxed within its symmetry and searched for lower magnetic states in small cells. Those phases were picked from lists of known and predicted crystals by earlier calculations and learned potentials' estimates, so one may have been missed. Unmeasured cells that seem to be only the host with a little of the guest weren't counted."], "on HSE06": ["Our DFT code then relaxed the perfect cell and eleven of the defect's structures in HSE06, on the same lattice. The perfect cell's atoms moved by up to 0.01 Å, which gained 0.07 eV, and the defect's structures were given the same moves beforehand. The valence-band top and the gap of 5.78 eV are HSE06's by our DFT code for the crystal's own cell, whose atoms were relaxed likewise, but on a k-mesh and with its symmetry kept. That widened the gap by 0.01 eV.", "At each structure's end our DFT code searched for a lower electronic state, with the net spin free. The atoms were held in that search, so it can miss a state that is lower only once they have moved. At a charge of +3 it found a state 0.15 eV lower, with a net moment of 0.0 μB, which isn't counted, since a carrier is in a band or a wide orbital there, which gains too much by exchange with itself in so small a cell.", "At a charge of +3 the defect was also relaxed from the structure and spin that it has in DD-RSH-CAM, which gave no clearly lower state that it holds tightly. At a charge of −5 the defect was also relaxed from the structure and spin that it has in DD-RSH-CAM, which gave the state that counts, whose gain on relaxing is from there.", "With r²SCAN, VASP also relaxed the states that are stable or nearly so in a larger supercell, of 168 atoms whose images lie 13.9 Å apart, and corrected them likewise. That changed their energies by −0.03 eV at +2, −0.01 eV at +1, +0.01 eV at 0, −0.01 eV at −1, −0.07 eV at −2, −0.12 eV at −3 and −0.15 eV at −4. HSE06 wasn't run in that cell, and its energies at those charges are given the same changes. Any other charge takes the change of the nearest one that was repeated, or of that one's earlier structure where the larger cell chose another.", "As the Fermi level rises through the gap, the defect's charge goes from +2 to +1, then −1, then −2, then −3. (+2/+1) lies 0.40 eV above the valence-band top and 5.38 eV below the conduction-band bottom. (+1/−1) lies 3.82 eV above the valence-band top and 1.96 eV below the conduction-band bottom. It takes more than one electron at once (negative U), and there the charge 0 lies 0.25 eV higher. (−1/−2) lies 4.52 eV above the valence-band top and 1.26 eV below the conduction-band bottom. (−2/−3) lies 4.85 eV above the valence-band top and 0.94 eV below the conduction-band bottom.", "Counting from the valence-band top, the study from r²SCAN's energies, in HSE06's gap of 5.77 eV on r²SCAN's structure, has (+2/+1) at 0.50 eV; (+1/−1) at 3.63 eV; (−1/−2) at 4.73 eV; (−2/−3) at 4.83 eV.", "At a charge of +1, it has 4 N at 2.09 to 2.23 Å. At a charge of +2, with one unpaired electron and 66% of the atoms' spin on one Cu, it has 4 N at 2.02 to 2.08 Å. At a charge of −1, it has 2 C at 1.82 Å and 2 N at 1.93 to 2.02 Å. At a charge of −2, with one unpaired electron and 85% of the atoms' spin on two N, one Cu and one C, it has 1 C at 1.91 Å and 1 N at 1.91 Å, and 2 C atoms have moved 0.9 to 1.1 Å off their sites. At a charge of −3, it has 1 C at 1.88 Å and 1 N at 1.91 Å, and one C atom has moved 1.2 Å away from it.", "The defect's own relaxation in HSE06 gained 0.16 eV at +3, 0.02 eV at +2, 0.03 eV at +1, 0.04 eV at 0, 0.04 eV at −1, 0.02 eV at −2, 0.01 eV at −3, 0.02 eV at −4 and 0.12 eV at −5.", "The following capture's numbers are only for information, and aren't settled, since one of its two states isn't counted as stable. At a charge of −1 the defect can capture a hole from the valence-band top, which frees 3.58 eV. The atoms then rearrange, by 13.8 amu^½ Å in mass-weighted distance, and give 1.24 eV to phonons, so the emission peaks at 2.34 eV. Of that relaxation, 0.26 eV is the correction for the cell's size, mostly for the ions' polarisation beyond it. The motion and its forces are only those within the cell. An atom moves by 1.5 Å or more, even to the nearest copy of the final structure. By the forces that set off that motion, the phonons' mean energy is 105 meV, and so the Huang–Rhys factor is 12. That makes the band 0.85 eV wide at half its height in the cold, and 0.86 eV at 300 K. The two states' parabolas cross 1.1 eV up, which is the classical barrier to capture without light. Any error in HSE06's gap passes into these energies. This capture is at the level (0/−1), 3.58 eV above the valence-band top and 2.21 eV below the conduction-band bottom. That isn't among the levels above, since the state at a charge of 0 misses being stable by 0.25 eV where it comes nearest. In that state, with one unpaired electron and 81% of the atoms' spin on one Cu, two N and one C, it has 1 C at 2.04 Å and 1 N at 2.16 Å.", "Where Cu has a partly filled d or f shell, its levels are less sure, since its starting structures and spins come from semilocal functionals, and a hybrid too can misplace such a shell. At a charge of −5 the search's last stage found a form 0.4 eV lower in PBEsol. It isn't counted, since it moved atoms too far out for this cell, may have distorted the crystal as a whole, or didn't settle in r²SCAN, so such a state isn't ruled out, and the energy and levels at that charge may be off by as much.", "In the study in r²SCAN, the last electron at a charge of −2 and −3 is bound hardly more deeply, if at all, than one that traps itself in the perfect crystal, which gains 1.38 eV with its self-interaction avoided. So it may belong or pass to the host, and those charges may not be stable. HSE06 often makes so wide a gap too narrow, by a few tenths of an eV or, in the widest, by over 2 eV, so levels may lie further from one edge or both than is given, and one just inside the true gap may be missed.", "The search was cut short on the side of more negative charges, so one that isn't counted may be stable near the conduction band."], "on DD-RSH-CAM": ["Our DFT code then relaxed the perfect cell and nine of the defect's structures in DD-RSH-CAM, on the same lattice. The perfect cell's atoms moved by up to 0.05 Å, which gained 0.36 eV, and the defect's structures were given the same moves beforehand. The valence-band top and the gap of 7.46 eV are DD-RSH-CAM's by our DFT code for the crystal's own cell, whose atoms were relaxed likewise, but on a k-mesh and with its symmetry kept. That widened the gap by 0.04 eV. DD-RSH-CAM's share of exact exchange falls from 100% at short range to 30% at long range, which is the inverse of the crystal's electronic permittivity, and is half way between at 0.4 Å.", "This hybrid lacks a form that a semilocal search found. At a charge of −5 a lower form was found that couldn't be counted, so its energy and levels aren't settled.", "At each structure's end our DFT code searched for a lower electronic state, with the net spin free. The atoms were held in that search, so it can miss a state that is lower only once they have moved. At a charge of +3 the state that counts is that search's, with opposed moments and no net spin, and lies 2.16 eV below the state with no net spin from which the search began, which is part of its gain on relaxing.", "With r²SCAN, VASP also relaxed the states that are stable or nearly so in a larger supercell, of 168 atoms whose images lie 13.9 Å apart, and corrected them likewise. That changed their energies by −0.03 eV at +2, −0.01 eV at +1, +0.01 eV at 0, −0.01 eV at −1, −0.07 eV at −2, −0.12 eV at −3 and −0.15 eV at −4. DD-RSH-CAM wasn't run in that cell, and its energies at those charges are given the same changes. Any other charge takes the change of the nearest one that was repeated, or of that one's earlier structure where the larger cell chose another.", "As the Fermi level rises through the gap, the defect's charge seems to go from +2 to +1, then 0, then −1, then −2, then −3, then −5. (+2/+1) lies 2.02 eV above the valence-band top and 5.44 eV below the conduction-band bottom. (+1/0) lies 5.21 eV above the valence-band top and 2.24 eV below the conduction-band bottom. (0/−1) lies 5.26 eV above the valence-band top and 2.20 eV below the conduction-band bottom. (−1/−2) lies 5.28 eV above the valence-band top and 2.18 eV below the conduction-band bottom. (−2/−3) lies 6.01 eV above the valence-band top and 1.45 eV below the conduction-band bottom. (−3/−5) isn't settled, and came out 7.44 eV above the valence-band top and 0.02 eV below the conduction-band bottom. It takes more than one electron at once, but there the charge −4 lies 0.07 eV higher, so near that a negative U isn't shown.", "Counting from the valence-band top, the study from r²SCAN's energies, in HSE06's gap of 5.8 eV, has (+2/+1) at 0.50 eV; (+1/−1) at 3.63 eV; (−1/−2) at 4.73 eV; (−2/−3) at 4.83 eV. That puts (+2/+1) 5.27 eV, (+1/−1) 2.14 eV, (−1/−2) 1.05 eV and (−2/−3) 0.94 eV below HSE06's conduction-band bottom.", "At a charge of +1, it has 4 N at 2.18 to 2.35 Å and 1 C at 2.63 Å. At a charge of +2, with one unpaired electron and 87% of the atoms' spin on one Cu, it has 4 N at 2.04 to 2.11 Å. At a charge of 0, with one unpaired electron and 83% of the atoms' spin on one C, two N and one Cu, it has 1 C at 2.11 Å and 4 N at 2.25 to 2.52 Å. At a charge of −1, it has 2 C at 1.82 Å and 2 N at 1.94 to 2.02 Å. At a charge of −2, with one unpaired electron and 87% of the atoms' spin on one C, two N and one Cu, it has 1 N at 1.93 Å and 1 C at 1.96 Å, and 2 C atoms have moved 0.9 to 1.1 Å off their sites.", "The defect's own relaxation in DD-RSH-CAM gained 2.80 eV at +3, 0.08 eV at +2, 0.16 eV at +1, 0.18 eV at 0, 0.10 eV at −1, 0.10 eV at −2, 0.10 eV at −3, 0.11 eV at −4 and 0.54 eV at −5.", "At a charge of 0 the defect can capture a hole from the valence-band top, which frees 5.21 eV. The atoms then move, by 6.4 amu^½ Å in mass-weighted distance, and give 2.47 eV to phonons, so the emission peaks at 2.75 eV. Of that relaxation, 0.29 eV is the correction for the cell's size, mostly for the ions' polarisation beyond it. The motion and its forces are only those within the cell. By the forces that set off that motion, the phonons' mean energy is 92 meV. That makes the band 1.12 eV wide at half its height in the cold, and 1.15 eV at 300 K. The two states' parabolas cross 0.76 eV up, which is the classical barrier to capture without light. Any error in DD-RSH-CAM's gap passes into these energies. Stiff modes rule the phonons' mean energy, and far softer ones the atoms' motion, so that Huang–Rhys factor can't be trusted. This isn't the light of a transition within Cu's own d or f shells, which wasn't calculated. This hybrid's light, as it's calculated here, wasn't checked against measurement.", "Where Cu has a partly filled d or f shell, its levels are less sure, since its starting structures and spins come from semilocal functionals, and a hybrid too can misplace such a shell. At a charge of −5 the search's last stage found a form 0.4 eV lower in PBEsol. It isn't counted, since it moved atoms too far out for this cell, may have distorted the crystal as a whole, or didn't settle in r²SCAN, so such a state isn't ruled out, and the energy and levels at that charge may be off by as much. That near the conduction-band bottom, and at so high a charge, (−3/−5) may not lie in the gap at all, given the error of the correction for the cell's size. At a charge of −5 the correction for the cell's size is 5.4 eV. It takes the charge as a point, and hasn't been tested here at so high a charge, so what rests on that state is less sure than usual. The search stops at a charge of −5, though the defect may have room for more electrons. So a level may be missing where the Fermi level is high.", "The charges 0 and −1 are stable by 0.02 eV at most, which is within this method's error, so they may not all be stable. In the study in r²SCAN, the last electron at a charge of −2 and −3 is bound hardly more deeply, if at all, than one that traps itself in the perfect crystal, which gains 1.38 eV with its self-interaction avoided. So it may belong or pass to the host, and those charges may not be stable."]}, "run_times": ["HSE06 single point, with a search for lower states, in our DFT code, 2 runs (84 to 85 atoms): 262 to 389 s each on 8 vCPUs (AMD EPYC, Intel Xeon).", "HSE06 relaxation, with a search for lower states, in our DFT code, 13 runs (84 to 85 atoms): 236 to 2,353 s each on 8 vCPUs (AMD EPYC, Intel Xeon).", "HSE06 band edges of the host in our DFT code (14 atoms): 15 s on 16 vCPUs (AMD EPYC).", "HSE06 relaxation of the host's own cell in our DFT code (14 atoms): 46 s on 8 vCPUs (Intel Xeon).", "HSE06 band edges of the host in our DFT code (14 atoms): 40 s on 8 vCPUs (AMD EPYC).", "DD-RSH-CAM single point, with a search for lower states, in our DFT code, 2 runs (84 to 85 atoms): 179 to 283 s each on 8 vCPUs (AMD EPYC).", "DD-RSH-CAM relaxation, with a search for lower states, in our DFT code, 12 runs (84 to 85 atoms): 471 to 8,084 s each on 8 vCPUs (AMD EPYC, Intel Xeon).", "DD-RSH-CAM band edges of the host in our DFT code (14 atoms): 22 s on 16 vCPUs (AMD EPYC).", "DD-RSH-CAM relaxation of the host's own cell in our DFT code (14 atoms): 86 s on 8 vCPUs (AMD EPYC).", "DD-RSH-CAM band edges of the host in our DFT code (14 atoms): 120 s on 8 vCPUs (Intel Xeon).", "HSE06 single point of a reference in our DFT code (1 atoms): 15 s on 8 vCPUs (AMD EPYC).", "r²SCAN single point, with a search for lower states, in our DFT code, 6 runs (84 to 85 atoms): 35 to 201 s each on 8 vCPUs (AMD EPYC, Intel Xeon).", "r²SCAN single point of a reference in our DFT code (1 atoms): 4 s on 8 vCPUs (AMD EPYC).", "G₀W₀ of the host in our DFT code (14 atoms): 20 s on 16 vCPUs (Intel Xeon).", "G₀W₀ of a doped supercell in our DFT code, 3 runs (85 atoms): 51 to 241 s each on 16 vCPUs (AMD EPYC)."]}